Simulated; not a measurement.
{"material": "Dy on GaAs(110)", "family": "semiconductors under one contact", "design": {"semiconductor": "GaAs", "face": "(110)", "contact": "Dy"}, "name": "Dy on GaAs(110)", "semiconductor": "GaAs", "semiconductor_face": "(110)", "contact": "Dy", "contact_structure": "hcp", "contact_space_group": "P6_3/mmc", "spin": "none, so any magnetic order is left out", "terminating_element": null, "segregated_element": null, "method": "Periodic cells of alternating semiconductor and contact, each with two interfaces and its own orientation of the contact, which takes the strain. The learned potential PET-MAD chose each cell's endings and arrangement. Our DFT code then relaxed all but the semiconductor's middle in r²SCAN (PAW, 480 eV). A barrier joins r²SCAN's Fermi level to the bulk's HSE06 band edges through the electrostatic potential in that middle, with spin–orbit coupling in the valence edge. It and the interface energy are means of the cell's two interfaces. The interface energy is against the bulk semiconductor and the strained contact, whose strain energy is the learned potential's, at the chemical potentials given, and against the pure element for any added atoms. A relaxation has settled once its forces are under 0.12 eV/Å and the next step promises under 0.03 eV, or once they are under 0.35 eV/Å and two steps have gained under 0.03 eV.", "check_against_measurements": {"summary": "The calculated electron barriers were compared with 84 published values, for cleanly laid metals and a few silicides on 16 semiconductors, and their difference between two semiconductors under one contact was 0.42 eV off (root mean square), or 0.38 eV without two partly finished cases. Diamond, SiC, GaN and ZnO were then set aside, as their barriers had been 0.6 to 1.2 eV off in separate checks of changing the contact, and on the other eleven it was 0.30 eV off, against 0.58 eV for predicting none, with barriers that were 0.16 eV too low on average, and nearly 0.4 eV on ZnS, ZnTe and CdTe. The difference between two contacts on one III–V crystal was worse than predicting none, and so was that between two nitrides or other such compounds on Si or Ge. On Ge, counting a later comparison, six of the seven contacts that were calculated under 0.35 eV measure 0.49 to 0.60. The ordered alloys, InAs, GaSb, AlSb, AlP, BP, BAs, BeTe, CdSe, the polar faces of CdS, compound contacts on any of these but Si and Ge, hole barriers, interface energies and the effect of changing the face are unchecked.", "properties": {"electron barrier": {"bar": "missed, with an error in a change of 0.42 eV, against a bar of 0.40 and 1.50 for predicting no change, once two partly finished cases are counted", "least_change_taken_as_resolved": "0.45 eV"}}, "failed": {"a barrier's change between two contacts on one III–V crystal": "an error in a change of 0.22 eV, against a bar of 0.40 and 0.17 for predicting no change", "a barrier's change between two nitrides or other such compounds on Si or Ge": "an error in a change of 0.36 eV, against a bar of 0.40 and 0.26 for predicting no change"}}, "known_limit": "Where our DFT code holds a lanthanide's 4f shell in the core, it uses pslibrary's PAW files with an added f projector. That projector was set by agreement with VASP, so a repeat in VASP isn't wholly independent.", "notes": ["arsenic's chemical potential is against its layers as r²SCAN relaxed them, which lie much further apart than in grey arsenic", "the 4f electrons of Dy are held in the core, as for a trivalent atom", "every interface is clean and at 0 K; the search lets the outer 3 to 4 Å of each crystal mix, which for a reactive metal can take up most or all of the contact, as that may be only 11 Å thick", "the search is short and can miss the lowest arrangement, and the barriers have no image lowering or band bending", "VASP supplied the band edges' small steps from the k-mesh to the true extrema, and the spin–orbit shift", "the learned potential was given Y in place of Dy", "the k-mesh is shifted to leave out the zone's centre, so states at a band's very edge aren't sampled; a negative barrier means that the Fermi level lies in the band, and its size is rough"], "caution": "Some of these results are doubtful; see the notes after them.", "electron_barrier_eV": 0.55, "hole_barrier_eV": 0.67, "hse06_band_gap_eV": 1.23, "interface_energy_J_per_m2": -5.0, "values_are": "means over the cells", "cells_without_a_result": 0, "barrier_standard_error_eV": 0.14, "barrier_standard_error_is": "from the 0.14 eV by which such a contact's cells usually scatter", "chemical_potentials_against_the_elements_eV": {"Ga": -0.45, "As": -0.45, "Dy": 0.0}, "cells": [{"contact_face": "(10-11)", "contact_strains_percent": [4.5, -6.6], "area_angstrom2": 45.5, "formula": "As31Dy18Ga23", "electron_barrier_eV": 0.55, "hole_barrier_eV": 0.67, "interface_energy_J_per_m2": -5.0, "rough_electron_barriers_at_the_semiconductors_upper_and_lower_faces_from_the_field_in_its_middle_eV": [0.44, 0.66], "k_mesh": [4, 4, 1], "largest_force_eV_per_angstrom": 0.116, "relaxation_settled": true, "thickest_mixed_layer_angstrom": 8.1, "contact_atoms": 18, "contact_atoms_over_3.6_angstrom_from_the_semiconductors": 0, "structure_from_the_learned_potential": {"lattice_angstrom": [[4.01, 5.671, 0.0], [-4.01, 5.671, 0.0], [-1.28, -3.066, 38.24]], "species": ["As", "Dy", "As", "As", "Ga", "Dy", "Dy", "Dy", "As", "As", "Dy", "Dy", "Dy", "As", "As", "Ga", "Ga", "Ga", "Ga", "As", "As", "Ga", "As", "Ga", "As", "Ga", "As", "Ga", "As", "Ga", "As", "Ga", "As", "Ga", "As", "Ga", "As", "Ga", "As", "Ga", "As", "Ga", "As", "Ga", "As", "Ga", "As", "Ga", "As", "As", "As", "Ga", "Ga", "Ga", "Ga", "As", "Dy", "Dy", "Dy", "As", "As", "As", "Dy", "Dy", "Dy", "As", "Dy", "As", "Dy", "Dy", "Dy", "Dy"], "cartesian_positions_angstrom": [[0.187, 4.464, -19.619], [0.661, 2.522, -17.618], [0.237, 0.521, -19.699], [-0.431, 8.416, -17.481], [0.283, 4.488, -14.87], [3.117, 4.79, -15.496], [-1.538, 6.753, -15.154], [-2.019, 2.508, -15.339], [-0.212, 8.516, -13.467], [-0.036, 1.063, -13.724], [1.407, 6.429, -12.364], [1.153, 2.938, -12.079], [-2.567, 4.696, -12.189], [-1.541, 2.513, -10.419], [-1.938, 6.778, -10.115], [3.563, 5.737, -10.193], [-0.097, 5.007, -10.184], [-1.948, 8.373, -8.062], [1.998, 8.65, -7.99], [-0.089, 10.0, -8.075], [0.102, 4.2, -7.922], [0.0, 0.0, -6.015], [-2.005, 7.088, -6.015], [0.0, 5.671, -6.015], [2.005, 7.088, -6.015], [2.005, 2.835, -4.01], [0.0, 9.924, -4.01], [-2.005, 2.835, -4.01], [0.0, 4.253, -4.01], [-4.01, 5.671, -2.005], [-2.005, 7.088, -2.005], [0.0, 5.671, -2.005], [2.005, 7.088, -2.005], [2.005, 2.835, 0.0], [0.0, 9.924, 0.0], [-2.005, 2.835, 0.0], [0.0, 4.253, 0.0], [0.0, 0.0, 2.005], [-2.005, 7.088, 2.005], [0.0, 5.671, 2.005], [2.005, 7.088, 2.005], [-2.005, 8.506, 4.01], [0.0, 9.924, 4.01], [-2.005, 2.835, 4.01], [0.0, 4.253, 4.01], [0.0, 0.0, 6.015], [-2.005, 7.088, 6.015], [0.0, 5.671, 6.015], [2.005, 7.088, 6.015], [-0.114, 9.945, 7.993], [-0.012, 4.348, 8.146], [1.955, 8.54, 8.017], [-1.918, 8.162, 8.211], [2.069, 5.003, 9.736], [-3.494, 5.134, 10.345], [1.656, 7.533, 10.313], [-0.815, 6.276, 10.458], [0.339, 2.649, 10.55], [2.325, 5.349, 12.57], [-1.617, 8.106, 12.631], [-0.363, 4.438, 12.557], [-2.287, 1.474, 14.664], [-2.916, 3.358, 12.733], [-0.851, 6.186, 14.562], [0.286, 2.558, 14.639], [-3.464, 5.296, 15.025], [2.302, 5.171, 16.68], [-0.374, 4.564, 16.9], [-2.33, 6.398, 17.9], [-2.757, 3.087, 16.814], [0.238, 3.664, 19.567], [-3.429, 1.58, 20.251]]}, "structure_relaxed_in_r2scan": {"lattice_angstrom": [[4.01, 5.671, 0.0], [-4.01, 5.671, 0.0], [-1.31, -2.982, 38.162]], "species": ["As", "Dy", "As", "As", "Ga", "Dy", "Dy", "Dy", "As", "As", "Dy", "Dy", "Dy", "As", "As", "Ga", "Ga", "Ga", "Ga", "As", "As", "Ga", "As", "Ga", "As", "Ga", "As", "Ga", "As", "Ga", "As", "Ga", "As", "Ga", "As", "Ga", "As", "Ga", "As", "Ga", "As", "Ga", "As", "Ga", "As", "Ga", "As", "Ga", "As", "As", "As", "Ga", "Ga", "Ga", "Ga", "As", "Dy", "Dy", "Dy", "As", "As", "As", "Dy", "Dy", "Dy", "As", "Dy", "As", "Dy", "Dy", "Dy", "Dy"], "cartesian_positions_angstrom": [[0.187, 4.432, -19.612], [0.69, 2.487, -17.623], [0.225, 0.474, -19.618], [-0.405, 8.411, -17.445], [0.304, 4.501, -14.858], [3.135, 4.788, -15.46], [-1.559, 6.73, -15.144], [-2.015, 2.566, -15.314], [-0.228, 8.489, -13.446], [-0.034, 1.076, -13.685], [1.403, 6.422, -12.373], [1.148, 2.961, -12.052], [-2.592, 4.676, -12.193], [-1.562, 2.508, -10.42], [-1.934, 6.797, -10.102], [3.594, 5.759, -10.205], [-0.14, 5.012, -10.189], [-1.952, 8.379, -8.064], [1.99, 8.651, -8.003], [-0.092, 10.012, -8.072], [0.089, 4.193, -7.91], [0.0, 0.0, -6.015], [-2.005, 7.088, -6.015], [0.0, 5.671, -6.015], [2.005, 7.088, -6.015], [2.005, 2.835, -4.01], [0.0, 9.924, -4.01], [-2.005, 2.835, -4.01], [0.0, 4.253, -4.01], [-4.01, 5.671, -2.005], [-2.005, 7.088, -2.005], [0.0, 5.671, -2.005], [2.005, 7.088, -2.005], [2.005, 2.835, 0.0], [0.0, 9.924, 0.0], [-2.005, 2.835, 0.0], [0.0, 4.253, 0.0], [0.0, 0.0, 2.005], [-2.005, 7.088, 2.005], [0.0, 5.671, 2.005], [2.005, 7.088, 2.005], [-2.005, 8.506, 4.01], [0.0, 9.924, 4.01], [-2.005, 2.835, 4.01], [0.0, 4.253, 4.01], [0.0, 0.0, 6.015], [-2.005, 7.088, 6.015], [0.0, 5.671, 6.015], [2.005, 7.088, 6.015], [-0.025, 9.993, 8.026], [-0.023, 4.345, 8.146], [1.953, 8.513, 8.031], [-1.853, 8.203, 8.207], [2.034, 4.922, 9.772], [-3.504, 5.253, 10.374], [1.675, 7.482, 10.304], [-0.814, 6.253, 10.495], [0.342, 2.628, 10.522], [2.276, 5.33, 12.564], [-1.648, 8.091, 12.612], [-0.384, 4.392, 12.57], [-2.305, 1.505, 14.622], [-2.945, 3.36, 12.701], [-0.863, 6.135, 14.521], [0.297, 2.557, 14.651], [-3.516, 5.298, 15.016], [2.238, 5.233, 16.677], [-0.413, 4.55, 16.868], [-2.329, 6.421, 17.874], [-2.823, 3.092, 16.765], [0.195, 3.712, 19.55], [-3.426, 1.668, 20.26]]}}], "notes_on_the_results": {"notes": ["in cell 1 the two interfaces together are rich in the semiconductor's anions, as the search could choose among a face's endings and add atoms; a real contact with fewer to draw on could have another barrier", "in cell 1 none of the contact's atoms is clear of the semiconductor's, so the Fermi level is the reacted layer's, which needn't be a metal", "the chemical potentials given are in the middle of the range that the two crystals allow; the search could add or remove atoms at those, as if from a reservoir, and the interface energy includes what that gained; had the two crystals been their only source, with pure elements left over, the same cells would give about −4.4 J/m², or less if those elements reacted in turn", "in its cell the two crystals have mixed, so the interface isn't abrupt: the barrier there is that of the mixed layer found, and not of the contact's own crystal and face, and the interface energy includes the heat of that reaction, as far as this thin cell and short search let it go", "the calculated gap is 0.2 to 0.4 eV narrower than the measured one"]}, "run_times": ["structure search with the learned potential PET-MAD, 4 runs (72 to 180 atoms): 253 to 575 s each on 16 vCPUs (Intel Xeon).", "r²SCAN relaxation in our DFT code (72 atoms): 56 s on 16 vCPUs (AMD EPYC).", "r²SCAN single point in our DFT code (72 atoms): 214 s on 16 vCPUs (AMD EPYC)."]}